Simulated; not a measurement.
{"formula": "La2Pd3InGa4", "space_group": "P-4m2", "property": "electric field gradients and quadrupole couplings", "method": {"name": "r²SCAN", "program": "our DFT code", "known_error": "In our tests on 74 crystals, 83 quadrupole couplings of various elements lay typically 10% from the measured ones, and within 25% four times in five, though small ones can be far off."}, "notes": ["The gradients are for atoms at rest. Vzz is the tensor's principal value of largest size. A coupling is the size of eQVzz/h, for the isotope's tabulated quadrupole moment Q (Stone, IAEA, INDC(NDS)-0833, 2021). A site's number counts its element's sites in the structure's order.", "Spin–orbit coupling is left out, which can move the gradients at and beside In. In our tests it moved some heavy elements' by next to nothing, and Bi's in Bi₂Se₃ by over half."], "caution": "Some of these results are doubtful; see the notes after them.", "values": {"sites": {"La": {"Vzz_1e21_V_per_m2": 6.21, "asymmetry": 0.32, "isotope": "139La", "quadrupole_coupling_size_MHz": 30.9, "highest_NQR_line_MHz": 6.56}, "Pd1": {"Vzz_1e21_V_per_m2": -0.78, "asymmetry": 0.0, "isotope": "105Pd", "quadrupole_coupling_size_MHz": 12.4, "highest_NQR_line_MHz": 3.72}, "Pd2": {"Vzz_1e21_V_per_m2": 1.59, "asymmetry": 0.53, "isotope": "105Pd", "quadrupole_coupling_size_MHz": 25.4, "highest_NQR_line_MHz": 7.25}, "In": {"Vzz_1e21_V_per_m2": -7.21, "asymmetry": 0.0, "isotope": "115In", "quadrupole_coupling_size_MHz": 135, "highest_NQR_line_MHz": 22.4}, "Ga1": {"Vzz_1e21_V_per_m2": -2.36, "asymmetry": 0.0, "Vzz_axis": "along c", "isotope": "69Ga", "quadrupole_coupling_size_MHz": 9.77, "highest_NQR_line_MHz": 4.88}, "Ga2": {"Vzz_1e21_V_per_m2": -1.99, "asymmetry": 0.0, "Vzz_axis": "along c", "isotope": "69Ga", "quadrupole_coupling_size_MHz": 8.24, "highest_NQR_line_MHz": 4.12}, "Ga3": {"Vzz_1e21_V_per_m2": -1.27, "asymmetry": 0.6, "Vzz_axis": "along c (towards a neighbouring Pd)", "isotope": "69Ga", "quadrupole_coupling_size_MHz": 5.27, "highest_NQR_line_MHz": 2.79}}}, "structure": {"cell": {"a": 4.366, "c": 10.714}, "sites": [["La", "2g", 0, 0.5, 0.261], ["Pd", "1a", 0, 0, 0], ["Pd", "2g", 0, 0.5, 0.6213], ["In", "1b", 0.5, 0.5, 0], ["Ga", "1c", 0.5, 0.5, 0.5], ["Ga", "1d", 0, 0, 0.5], ["Ga", "2g", 0, 0.5, 0.8528]], "relaxed_in": "r²SCAN", "starting_structure": "a calculated one from the Alexandria database"}, "ground_state": {"method": "r²SCAN", "program": "our DFT code", "energy_above_hull_meV_per_atom": 25, "magnetic_order": "none"}, "notes_on_the_results": {"notes": ["By Löwdin's projections, Ga1's p orbital along the axis of Vzz holds 0.80 electrons, and the two across it 0.71 each on average; Ga2's p orbital along the axis of Vzz holds 0.79 electrons, and the two across it 0.71 each on average; Ga3's p orbital along the axis of Vzz holds 0.76 electrons, and the two across it 0.78 each on average. These counts move charge from anions to cations, so they compare only between sites with like neighbours, and to about 0.03 electron. In our tests an imbalance of under 0.2 electron followed the gradient poorly.", "The gradient at Pd1 and Pd2 is what is left of large parts that cancel. In our repeats of gradients over 0.3 × 10²¹ V/m² that passed our other checks, our DFT code's and VASP's sizes differed by over a quarter at 3 of 36 sites of Pd and 12 of 55 of Pt.", "At La, Pd1, Pd2 and In, a coarser mesh of k-points may change the gradient by up to a quarter, or by 0.04 × 10²¹ V/m² where it is small."]}, "run_times": {"this_property": ["Our DFT code, r²SCAN single point with electric field gradients, 2 runs (10 atoms): 19 s (968 k-points) and 25 s (1,960 k-points) on 16 vCPUs (AMD EPYC).", "Our DFT code, r²SCAN single point (10 atoms, 432 k-points): 44 s on 4 vCPUs (AMD EPYC).", "Together these used 15 vCPU-minutes."]}}